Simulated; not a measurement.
{"formula": "Co13Pt3", "space_group": "P-6m2", "property": "electric field gradients and quadrupole couplings", "method": {"name": "r²SCAN", "program": "our DFT code", "known_error": "In our tests on 74 crystals, none a known magnet or with a U, 83 quadrupole couplings lay typically 10% from the measured ones, but small ones can be far off, and in four salts with nearly degenerate d orbitals Fe's Mössbauer splittings were mostly 1.6 to 3 times too large."}, "notes": ["The gradients are for atoms at rest. Vzz is the tensor's principal value of largest size. A coupling is the size of eQVzz/h, for the isotope's tabulated quadrupole moment Q (Stone, IAEA, INDC(NDS)-0833, 2021). A site's number counts its element's sites in the structure's order. The gradients are calculated with harder PAW data than usual, which can change the gradients at elements other than Pt by about a tenth.", "Spin–orbit coupling is left out, which can move the gradients at and beside Pt. In our tests it moved some heavy elements' by next to nothing, and Bi's in Bi₂Se₃ by over half.", "The gradients are those of the magnetic state, whose order, uneven filling of the orbitals or slight distortion can give a site a gradient or an asymmetry that the structure's symmetry forbids. Where it makes a site's atoms differ, the largest is given. An NQR line leaves out the hyperfine field of that order, which would split it.", "The remaining notes are on the crystal's structure and ground state.", "r²SCAN puts the magnetic metals Cr, Fe and Co too low in energy beside many of their compounds, so one that has been made can seem unstable, most of all where that element is among its competing phases.", "r²SCAN can give a metal moments that are too large, or that the real one lacks, and can choose the wrong order."], "caution": "Some of these results are doubtful; see the notes after them.", "values": {"sites": {"Co1": {"Vzz_1e21_V_per_m2": 0.6, "asymmetry": 0.0, "isotope": "59Co", "quadrupole_coupling_size_MHz": 6.04, "highest_NQR_line_MHz": 1.29}, "Co2": {"Vzz_1e21_V_per_m2": 0.44, "asymmetry": 0.18, "isotope": "59Co", "quadrupole_coupling_size_MHz": 4.43, "highest_NQR_line_MHz": 0.947}, "Co3": {"Vzz_1e21_V_per_m2": -1.86, "asymmetry": 0.23, "isotope": "59Co", "quadrupole_coupling_size_MHz": 18.9, "highest_NQR_line_MHz": 4.03}, "Co4": {"Vzz_1e21_V_per_m2": 1.15, "asymmetry": 0.59, "isotope": "59Co", "quadrupole_coupling_size_MHz": 11.7, "highest_NQR_line_MHz": 2.41}}}, "structure": {"cell": {"a": 5.125, "c": 8.257}, "sites": [["Co", "1a", 0, 0, 0], ["Co", "3j", 0.4937, 0.5063, 0], ["Co", "3k", 0.8425, 0.1575, 0.5], ["Co", "6n", 0.163, 0.837, 0.2454], ["Pt", "1d", "1/3", "2/3", 0.5], ["Pt", "2i", "2/3", "1/3", 0.2503]], "relaxed_in": "r²SCAN", "starting_structure": "a calculated one from the Alexandria database"}, "ground_state": {"method": "r²SCAN", "program": "our DFT code", "energy_above_hull_meV_per_atom": 40, "magnetic_order": "ferromagnetic"}, "notes_on_the_results": {"notes": ["At Pt1, a coarser mesh of k-points changes the gradient by 11%.", "By Löwdin's projections, Pt1's d orbitals hold 9.06 electrons, and dxy + dx²−y² − (dxz + dyz)/2 − dz² is 0.00, with z along the axis of Vzz; Pt2's d orbitals hold 9.07 electrons, and dxy + dx²−y² − (dxz + dyz)/2 − dz² is −0.02, with z along the axis of Vzz. These counts move charge from anions to cations, so they compare only between sites with like neighbours, and to about 0.03 electron. A positive imbalance makes Vzz more positive, but uneven p orbitals, which aren't counted, often outweigh it.", "The gradient at Pt1 and Pt2 is what is left of large parts that cancel. In our repeats of gradients over 0.3 × 10²¹ V/m² that passed our other checks, our DFT code's and VASP's sizes differed by over a quarter at 3 of 36 sites of Pd and 12 of 55 of Pt.", "At Co1, Co2, Co3 and Co4, a coarser mesh of k-points may change the gradient by up to a quarter, or by 0.04 × 10²¹ V/m² where it is small."]}, "run_times": {"this_property": ["Our DFT code, r²SCAN single point with electric field gradients, 2 runs (16 atoms, spin-polarised, 800 eV cutoff): 2.6 min (600 k-points) and 6.7 min (1,176 k-points) on 16 vCPUs (AMD EPYC).", "Our DFT code, r²SCAN single point (16 atoms, 600 k-points, spin-polarised): 97 s on 16 vCPUs (AMD EPYC).", "Together these used 2.9 vCPU-hours."]}}